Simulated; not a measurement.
{"formula": "Y2SnF8", "space_group": "C2/m", "property": "refractive index and optical absorption", "method": {"name": "r²SCAN by independent particles, moved to HSE06's gap, without excitons, local fields, phonons or spin–orbit coupling", "program": "dft", "known_error": "In our tests on 54 crystals with direct gaps over 1.2 eV, it missed the refractive index measured below the gap by 3% on average, while Abbe numbers were about a quarter too high, and absorption near the edge was often only half the measured."}, "notes": ["The onsets rest on HSE06's gap, which is too narrow in such halides, and leave out excitons, which lower a real edge and so take back part of that error. In our tests on five, that gap lay from 1.5 eV under the measured edge of absorption to 0.3 above it.", "Coordinates of k are in the reciprocal axes of the conventional cell.", "The remaining notes are on the crystal's structure and ground state.", "The gap of a halide in r²SCAN is typically 25 to 35% too narrow, by our tests."], "caution": "Some of these results are doubtful; see the notes after them.", "structure": {"cell": {"a": 14.723, "b": 3.677, "c": 5.62, "beta": 109.8}, "sites": [["Y", "4i", 0.3193, 0, 0.3124], ["Sn", "2a", 0, 0, 0], ["F", "4i", 0.1026, 0, 0.4666], ["F", "4i", 0.1841, 0, 0.9604], ["F", "4i", 0.2867, 0, 0.6729], ["F", "4i", 0.4538, 0, 0.2114]], "relaxed_in": "r²SCAN", "starting_structure": "a calculated one from the Alexandria database"}, "values": {"refractive_index_at_long_wavelengths": 1.7, "electronic_permittivity": 2.9, "refractive_index_at_589_nm": 1.73, "refractive_index_at_589_nm_by_polarisation": {"at 41° from a": 1.72, "at 21° from c": 1.73, "along b": 1.75}, "birefringence_at_long_wavelengths": 0.031, "birefringence_at_589_nm": 0.031, "abbe_number": 39, "onset_of_direct_absorption_at_1_per_μm_eV": 5.4, "onset_above_band_gap_eV": 0.26, "onset_of_direct_absorption_at_10_per_μm_eV": 5.43, "direct_absorption_at_589_nm_per_μm": 0, "efficiency_of_an_ideal_solar_cell_0.5_μm_thick_by_direct_absorption_percent": 0.0}, "ground_state": {"method": "r²SCAN", "program": "dft", "energy_above_hull_meV_per_atom": 59, "magnetic_order": "none"}, "notes_on_the_results": {"notes": ["Every transition is moved up by 0.82 eV, which makes the least direct gap 5.40 eV, as in HSE06. The band gap in HSE06 is 5.15 eV, and without phonons nothing is absorbed between the two.", "The transition across r²SCAN's least direct gap, at the zone-boundary point k = (0.5, 0.5, 0), is allowed: its Kane energy 2|p|²/m is 2.10 eV, as a mean over polarisations.", "Some polarisation reaches 1 per μm at 5.40 eV, and at 6.00 eV all of them do, a spread of 0.60 eV. The first polarisation lies along b and the last at 11° from c, 90° apart.", "Up to 12 eV, the mean ε₂, smoothed, has peaks of 5.1 at 6.1 eV, 2.0 at 7.5 eV, 1.7 at 8.0 eV and 2.5 at 9.4 eV.", "Spin–orbit coupling, which is left out, narrows the least direct gap by 0.06 eV, and may move the onsets by as much."]}, "run_times": {"this_property": ["HSE06 single point with band energies (11 atoms, 36 k-points, bands at 4 k-points): 18 s on 16 vCPUs (AMD EPYC).", "r²SCAN single point with independent-particle optics, 2 runs (11 atoms, 135 k-points): 12 s (1 k-point for the optics, 31 empty bands) and 3.7 min (42 empty bands) on 4 vCPUs (AMD EPYC).", "Together these used 21 vCPU-minutes."]}}